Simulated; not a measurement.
{"formula": "Ca3HfZr2N6", "space_group": "C2/m", "property": "point defect", "of": {"defect": "Zr on Hf's site"}, "method": {"name": "HSE06 supercell at one k-point, with the atoms held where r²SCAN left them after a search in PBEsol, and corrected for its size", "program": "VASP 6.6.1, with our DFT code for the band gap and the permittivities, and pydefect 0.10.1 for the correction"}, "notes": ["Charges from +2 to −2 were calculated, in a supercell of 72 atoms whose images lie 9.9 Å apart. There, at one mean-value k-point, away from Γ, VASP relaxed 16 defect structures with PBEsol, and then, with r²SCAN, the best at each charge that the defect held. A relaxation stops, often at its first step in the second functional, once it is predicted to gain under 4 meV more in the first or 8 meV in the second, and that gain is counted. One that runs out of steps may have up to 50 meV left. The size correction (after Kumagai and Oba) uses a static permittivity of 29 to 93 by axis.", "VASP then ran HSE06 on one of the defect's structures and on the perfect cell, with the atoms held. Those are the states that were stable in r²SCAN or might become so, with any other spin that lay lowest in PBEsol but that neither of the two could hold, and the hybrid hasn't tested any other charge. The valence-band top is the perfect cell's highest level, moved by r²SCAN's step from its k-point to the true top, and the gap of 1.4 eV is HSE06's by our DFT code. These values leave out spin–orbit coupling, which narrows the ground state's gap by 0.02 eV.", "Where Zr has a partly filled d or f shell, its levels are less sure, since its structures and spins come from semilocal functionals, and a hybrid too can misplace such a shell.", "An electron that might trap itself beside it wasn't sought. Only the nearest neighbours are listed, so longer bonds may be left out."], "values": {"host_band_gap_eV": 1.41, "stable_charges": [0], "transition_levels": []}, "structure": {"cell": {"a": 14.691, "b": 3.3, "c": 6.767, "beta": 105.31}, "sites": [["Ca", "2a", 0, 0, 0], ["Ca", "4i", 0.3335, 0, 0.6664], ["Hf", "2c", 0, 0, 0.5], ["Zr", "4i", 0.3337, 0, 0.1672], ["N", "4i", 0.1578, 0, 0.6016], ["N", "4i", 0.1744, 0, 0.0638], ["N", "4i", 0.4927, 0, 0.2718]], "relaxed_in": "r²SCAN", "starting_structure": "a calculated one from the Alexandria database"}, "ground_state": {"method": "r²SCAN", "program": "our DFT code", "energy_above_hull_meV_per_atom": 1, "magnetic_order": "none"}, "notes_on_the_results": {"notes": ["The defect is neutral at every Fermi level, with no level found in the gap. No positive state was found to be stable in the gap. No negative state was found to be stable in the gap.", "Counting from the valence-band top, the study from r²SCAN's energies, in the same gap, has no level in the gap.", "At a charge of 0, it has 6 N at 2.25 Å, where Hf had 6 N at 2.24 Å.", "The remaining notes are on the crystal's structure and ground state.", "At its size, the gap in r²SCAN is typically 20 to 40% too narrow, by our tests, and can be under half the real one."], "on_the_method": {"known_error": "This sort of defect wasn't checked systematically, but donors' levels deeper than 0.1 eV were 0.3 eV from measured ones on average, and anion vacancies' 0.5 eV."}}, "run_times": {"this_property": ["Our DFT code, r²SCAN single point (12 atoms, 64 k-points): 11 s on 4 vCPUs (AMD EPYC).", "Our DFT code, HSE06 single point with band energies (12 atoms, 96 k-points, bands at 2 k-points): 52 min on 16 vCPUs (AMD EPYC).", "Our DFT code, r²SCAN single point with band energies (12 atoms, 135 k-points, bands at 4 k-points): 20 s on 4 vCPUs (Intel Xeon).", "Our DFT code, r²SCAN DFPT Γ-point phonons, permittivity and Born charges with their ground state (12 atoms, 160 k-points, further k-points of its own for the field's response): 89 s on 16 vCPUs (AMD EPYC).", "pydefect, finite-size charge corrections, 16 runs: 2 to 3 s each on 4 vCPUs, summing to 37 s.", "Its runs, timed or not, include those on the perfect crystal, and the semilocal search for the defect's structures."]}}